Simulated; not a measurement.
{"material": "amorphous SiO₂/largely crystalline HfO₂ with an oxide layer of 75% Sn and 25% Li", "family": "dipole layers between amorphous silica and largely crystalline hafnia", "design": {"dopant": "Sn", "codopant": "Li", "share": 25}, "added_cations_1e14_per_cm2": {"Li": 1.81, "Sn": 5.44}, "method": "Learned potentials made this structure. NEP89 quenched the two films, and PET-MAD relaxed them, and then, with every mass set to 25 u, melted the middle of the stack at 5000 K, held it at 3200 K for 4.5 ps, cooled it to 1400 K in 9 ps and then to 100 K, and relaxed it. r²SCAN in our DFT code at 500 eV (PAW, Γ point, dipole correction) then relaxed it for up to 12 steps, towards 0.12 eV/Å. Atoms tagged 0 stayed where the potentials put them, and those tagged 2 moved as one body. The undoped stacks' and crystalline oxides' values were calculated beforehand in our DFT code, with the same PAW files. A threshold shift is the vacuum step of a blank, which is the same stack with a layer of HfO₂, less this stack's.", "check_against_measurements": {"summary": "This method missed its check against measured shifts twice. At first, against the stack with no layer, only three of La, Al, Y, Mg and Sc had the right sign, where four were asked. The blank was brought in after that, and Ti, Ta, Sr and three lanthanides were tried, the last with Y standing in for them in the melt. Differences between layers were then 0.32 V off (root mean square), where 0.25 was allowed and predicting no change gives 0.44. Against the blank, ten of the 11 shifts were too negative, and two of the three measured as positive weren't reproduced. The most negative shift was about twice the largest reported for it, and for the four new elements with negative measured shifts, differences were no better than predicting none. So the check supports a large change's direction, and not its size. Most measured doses are unknown, and two values are inferred from abstracts. The other elements, and the gap, thickness and energy, are unchecked.", "properties": {"threshold shift": {"bar": "missed, with differences between layers 0.32 V off, where 0.25 was allowed and predicting no change gives 0.44, and two of three measured positive shifts not reproduced", "least_change_taken_as_resolved": "0.75 V"}}}, "limits": "There is no silicon channel, gate metal or fixed charge, and the layer was put at the interface by hand. The potentials have no explicit long-range electrostatics. PET-MAD's energies favour large dipoles more than r²SCAN's do, so it probably exaggerates differences between layers. The slab's free faces can set its gap. The melt's height is fixed by an assumed volume for each oxide, which the added thickness mostly repeats.", "zero_of_the_shifts": "The blank only adds HfO₂ to HfO₂, which should shift nothing, yet its vacuum step lies 0.26 ± 0.05 V from that of the stack with no layer, for an unknown cause. So the zero of these shifts is unsure by about that much, and those from the blank were mostly more negative than the measured ones.", "cells": 122, "threshold_shift_V": {"mean": -0.307, "standard_error": 0.076}, "added_thickness_angstrom": {"mean": 2.293, "standard_error": 0.024}, "slab_gap_r2SCAN_plus_HSE06_opening_eV": {"mean": 3.79, "standard_error": 0.068}, "energy_per_cation_from_crystalline_oxide_eV": {"mean": 0.38, "standard_error": 0.029}, "single_cells_shifts_V": [-0.09, -1.12, -0.96, -0.63, -0.16, 0.38, -1.15, 0.01, 0.04, -0.94, -1.46, 0.79, -0.27, -0.0, -2.78, 0.24, -0.59, 1.28, -0.91, 0.32, 0.38, 0.58, -0.22, 0.42, -0.85, -1.07, -0.29, -0.01, -0.54, -2.09, 0.24, -0.26, -1.11, 0.11, -0.39, -0.61, -0.04, 0.34, 0.44, -1.16, 0.55, -0.38, 0.78, 0.24, -1.09, 0.96, -2.04, 0.21, 0.93, 1.14, -0.47, -0.32, -0.79, -1.2, -0.99, -0.49, -0.32, -0.27, 0.32, -2.06, -0.81, 0.9, 0.91, -1.7, 0.04, -0.42, 0.52, 1.19, -0.22, -0.44, -0.72, 0.98, -0.85, 0.02, 0.04, -1.91, -1.75, -0.4, -0.62, 0.49, 0.27, 0.12, 0.15, -0.23, 0.19, -0.29, 0.9, 1.9, 0.49, -1.12, -0.87, 0.32, -1.33, -0.29, -0.3, -0.36, -1.0, -0.32, -1.09, -0.52, -0.73, -0.15, 0.09, -1.41, 1.21, -0.07, -0.27, -1.41, 0.94, 0.47, -1.2, -2.13, -0.82, 0.05, 0.39, 0.05, 0.13, -0.51, -1.14, -0.94, -2.21, -0.31], "report": "Means over 122 cells, each ± its standard error. Learned potentials melted, quenched and relaxed them, and r²SCAN relaxed their middles further.\nLeft out: 4 because the gap was under 0.2 eV; 2 because an atom of the melt reached an outer face.\nThreshold shift from the blank: −0.31 ± 0.08 V. Single cells scatter by 0.84 V, with quartiles of −0.86, −0.28 and +0.24 V.\nThat is a dipole of −0.11 ± 0.03 D for each added cation, counted positive where the hafnia's side is positive.\nFrom the stack with no layer, the shift would be −0.06 ± 0.08 V. The check against measurements didn't settle which zero is better.\nFormal ionic charges on the same atoms, with no electronic screening, would give −1.44 ± 0.32 V from the blank.\nIn 3 of the cells, HSE06 at fixed atoms moves the shift by −0.02 ± 0.03 V. That isn't included.\nNo measured shift was compared for Li.\nNo measured shift was compared for Sn.\nLi: effective coordination number 3.2, with Li–O bonds of 1.98 Å. Of its oxygens, 48% also bind Si and 52% Hf. Its depths have a standard deviation of 2.9 Å.\nSn: effective coordination number 4.9, with Sn–O bonds of 2.02 Å. Of its oxygens, 37% also bind Si and 59% Hf. Its depths have a standard deviation of 1.9 Å.\nAgainst the stack with no layer, Si–O–Si bridges change by −1.9 ± 0.2 a cell, and oxygens on just one Si by +3.9 ± 0.4. Against the blank, whose HfO₂ itself opens about two bridges, they change by +0.2 ± 0.2 and −0.2 ± 0.4.\nCells with an O–O bond: 3.\nThickness added to the stack with no layer: +2.29 ± 0.02 Å. The melt was held 2.32 Å taller, by an assumed 31.9 Å³ for each added cation with its oxygen, so this thickness mostly repeats an input.\nGap of the whole slab: 3.79 ± 0.07 eV, against 5.09 in the blank. It is r²SCAN's mean of 2.69 eV, plus the 1.10 eV that HSE06 adds in 3 of the cells.\nIn r²SCAN the highest filled state lies 95% on O, with 28% in the two unmelted outer layers. In r²SCAN the lowest empty state lies 58% on O, 34% on Sn, 5% on Hf, with 2% in the two unmelted outer layers. A state's shares are as our DFT code divides it among the atoms, and another division would give other shares.\nEnergy to take in a cation from Li₂O (space group 225, relaxed in r²SCAN in VASP) and SnO₂ (space group 136, relaxed in r²SCAN in VASP): +0.38 ± 0.03 eV. It includes what the fast quench leaves in the glass.\nr²SCAN's root mean square force on the melted atoms was 0.20 eV/Å before it relaxed them. The largest force left in a cell has a median of 0.10 eV/Å, and is at most 3.54.", "run_times": ["melt and quench of 2 cells with the learned potential PET-MAD, 64 runs (165 atoms): 2,043 to 7,352 s each on 4 vCPUs (AMD EPYC, Intel Xeon).", "r²SCAN relaxation in our DFT code, 126 runs (165 atoms): 115 to 735 s each on 16 vCPUs (AMD EPYC, Intel Xeon).", "HSE06 single point in our DFT code, 3 runs (165 atoms): 440 to 572 s each on 16 vCPUs (AMD EPYC)."]}